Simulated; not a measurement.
{"formula": "C3H4KN9O3", "space_group": "P-1", "property": "refractive index and optical absorption", "method": {"name": "r²SCAN+rVV10 by independent particles, moved to HSE06's gap, without excitons, local fields, phonons or spin–orbit coupling", "program": "dft", "known_error": "In our tests on 54 crystals with direct gaps over 1.2 eV, it missed the refractive index measured below the gap by 3% on average, while Abbe numbers were about a quarter too high, and absorption near the edge was often only half the measured."}, "notes": ["Local fields, which are strong in a molecule or a molecular ion, would lower the index most along its bonds, and can halve the birefringence, though they hardly changed a carbonate's.", "The onsets share the error of HSE06's gap. In our tests on 150 semiconductors to which it gave 1 to 4 eV, HSE06 missed the measured gap by 0.3 eV on average, and was up to about 1 eV too narrow in ionic ones.", "Coordinates of k are in the reciprocal axes of the conventional cell.", "The remaining notes are on the crystal's structure and ground state.", "The gap in r²SCAN+rVV10 is typically 20 to 30% too narrow, by our tests."], "caution": "The crystal's structure or ground state is in some doubt; see the notes after the results.", "values": {"refractive_index_at_long_wavelengths": 1.7, "electronic_permittivity": 2.9, "refractive_index_at_589_nm": 1.74, "refractive_index_at_589_nm_by_polarisation": {"at 30° from b": 1.65, "at 28° from a": 1.71, "at 29° from c": 1.85}, "birefringence_at_long_wavelengths": 0.185, "birefringence_at_589_nm": 0.197, "abbe_number": 28, "onset_of_direct_absorption_at_1_per_μm_eV": 3.71, "onset_above_band_gap_eV": 0.07, "onset_of_direct_absorption_at_10_per_μm_eV": 5.07, "direct_absorption_at_589_nm_per_μm": 0, "efficiency_of_an_ideal_solar_cell_0.5_μm_thick_by_direct_absorption_percent": 0.5}, "structure": {"cell": {"a": 7.405, "b": 7.205, "c": 17.716, "alpha": 85.75, "beta": 77.7, "gamma": 70.96}, "sites": [["K", "2i", 0.1589, 0.2187, 0.4961], ["K", "2i", 0.3198, 0.8866, 0.078], ["C", "2i", 0.0199, 0.3547, 0.7975], ["C", "2i", 0.1316, 0.1864, 0.7449], ["C", "2i", 0.2098, 0.0158, 0.2852], ["C", "2i", 0.3275, 0.6187, 0.8355], ["C", "2i", 0.3347, 0.5875, 0.6415], ["C", "2i", 0.4792, 0.4249, 0.5934], ["O", "2i", 0.0512, 0.5062, 0.3844], ["O", "2i", 0.1306, 0.8705, 0.9155], ["O", "2i", 0.2845, 0.1997, 0.9779], ["O", "2i", 0.3592, 0.6394, 0.9586], ["O", "2i", 0.4241, 0.1531, 0.312], ["O", "2i", 0.4792, 0.0279, 0.198], ["N", "2i", 0.0028, 0.1006, 0.7181], ["N", "2i", 0.0146, 0.3476, 0.8735], ["N", "2i", 0.0382, 0.034, 0.6465], ["N", "2i", 0.0856, 0.4688, 0.2245], ["N", "2i", 0.0986, 0.0418, 0.356], ["N", "2i", 0.098, 0.4724, 0.1016], ["N", "2i", 0.1502, 0.9281, 0.2369], ["N", "2i", 0.158, 0.3634, 0.1596], ["N", "2i", 0.2535, 0.6978, 0.7745], ["N", "2i", 0.2602, 0.7449, 0.4784], ["N", "2i", 0.2666, 0.717, 0.9088], ["N", "2i", 0.3387, 0.5794, 0.4373], ["N", "2i", 0.3558, 0.5637, 0.7225], ["N", "2i", 0.3836, 0.0702, 0.2633], ["N", "2i", 0.3914, 0.8347, 0.4724], ["N", "2i", 0.4425, 0.2686, 0.5731], ["N", "2i", 0.468, 0.4454, 0.822], ["N", "2i", 0.4849, 0.4109, 0.7489], ["H", "2i", 0.0864, 0.4684, 0.3299], ["H", "2i", 0.1691, 0.5237, 0.3962], ["H", "2i", 0.1868, 0.5935, 0.6394], ["H", "2i", 0.1971, 0.2223, 0.9415], ["H", "2i", 0.2252, 0.071, 0.7757], ["H", "2i", 0.2187, 0.2259, 0.6921], ["H", "2i", 0.2207, 0.3099, 0.0139], ["H", "2i", 0.3538, 0.7283, 0.6222]], "relaxed_in": "r²SCAN+rVV10", "starting_structure": "a measured one from the Crystallography Open Database"}, "ground_state": {"method": "r²SCAN+rVV10", "program": "dft", "energy_above_hull_meV_per_atom": 457, "magnetic_order": "none"}, "notes_on_the_results": {"notes": ["Every transition is moved up by 1.05 eV, which makes the least direct gap 3.64 eV, as in HSE06. That is also its band gap.", "The transition across r²SCAN+rVV10's least direct gap, at the zone-boundary point k = (0.5, 0, 0), is forbidden or nearly so: its Kane energy 2|p|²/m is under 0.01 eV. The first transition at that point whose mean Kane energy is 1 eV or more lies 1.70 eV higher.", "Some polarisation reaches 1 per μm at 3.68 eV, and at 3.93 eV all of them do, a spread of 0.25 eV. The first polarisation lies at 46° from b and the last at 51° from a, 90° apart. In between, the strongest absorption falls back to 1.7 per μm, at 3.80 eV.", "Up to 11 eV, the mean ε₂, smoothed by 0.1 eV, has 5 peaks, of which the lowest in energy and the most prominent are 0.51 at 4.2 eV, 2.9 at 5.6 eV, 4.3 at 7.5 eV and 3.5 at 7.9 eV.", "The remaining notes are on the crystal's structure and ground state.", "Its volume ends 7% smaller and its cell's b ends 6% shorter than in the measured structure from which it began."]}, "run_times": {"this_property": ["HSE06 single point with band energies (80 atoms, 9 k-points, bands at 9 k-points): 68 s on 32 vCPUs (AMD EPYC).", "r²SCAN+rVV10 single point with independent-particle optics (80 atoms, 24 k-points, 12-point k-mesh for the optics, 379 bands, k·p interpolation between the k-points): 41 s on 16 vCPUs (AMD EPYC).", "r²SCAN+rVV10 single point with independent-particle optics (80 atoms, 24 k-points, 1 k-point for the optics, 115 empty bands): 62 s on 16 vCPUs (AMD EPYC).", "Together these used 64 vCPU-minutes."]}}